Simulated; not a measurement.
{"formula": "K2Cd(N3)4", "space_group": "C2/m", "property": "Seebeck coefficient against doping and temperature", "of": {"carriers": "holes"}, "method": {"name": "Boltzmann equation at a constant relaxation time, on r²SCAN's bands with spin–orbit coupling", "program": "The DFT code and BoltzTraP2 26.3.1", "known_error": "In our only tests with gaps over 1 eV in r²SCAN, on three oxides and TiCoSb, whose gaps reach 2.2 eV, it fell short of all 14 measured coefficients, typically by a third. Our checks add no k-points between the lines that a note describes, so a value can occasionally be off by several times what they show, above all where many bands cross near an edge, as in a supercell."}, "notes": ["Each mass is that of one parabolic band with as many holes and the same conductivity or Seebeck coefficient.", "The values without an axis are for grains of all orientations side by side. In so low a symmetry the axes are the conductivity's principal ones, which are found anew at each doping and temperature.", "While one sign of carrier conducts, the coefficient depends on how the relaxation time changes with energy, and not on its length. The second set of values has scattering in proportion to the density of states, which in doped crystals missed measurements by more, nearly always falling short, and sometimes had the wrong sign.", "Doping only moves the Fermi level in the static crystal's bands, which is crude at 10²¹ per cm³. Phonon drag and polarons are left out, and whether the crystal can be so doped or so heated isn't calculated.", "The remaining notes are on the crystal's structure and ground state.", "r²SCAN makes azides too stable beside N₂. So an azide can seem stable though the real one would release energy by giving off N₂.", "The gap in r²SCAN is typically 20 to 30% too narrow, by our tests."], "caution": "Some of these results are doubtful; see the notes after them.", "values": {"net_doping_per_cm3": [1e+18, 1e+19, 1e+20, 1e+21], "seebeck_coefficient_microvolt_per_K": {"300 K": [706, 508, 312, 132], "600 K": [779, 580, 382, 187], "900 K": [818, 619, 421, 224]}, "seebeck_coefficient_with_scattering_by_density_of_states_microvolt_per_K": {"300 K": [648, 450, 256, 93], "600 K": [739, 540, 343, 154], "900 K": [785, 586, 388, 194]}, "seebeck_coefficient_by_axis_microvolt_per_K": {"best conducting": {"300 K": [714, 516, 320, 138], "600 K": [777, 579, 380, 182], "900 K": [805, 606, 408, 208]}, "second": {"300 K": [680, 481, 285, 103], "600 K": [761, 562, 365, 175], "900 K": [892, 694, 497, 307]}, "third": {"300 K": [684, 486, 291, 116], "600 K": [809, 611, 415, 236], "900 K": [816, 617, 420, 227]}}, "conductivity_over_relaxation_time_1e18_per_ohm_m_s": {"300 K": [0.0096, 0.096, 0.94, 8.3], "600 K": [0.0071, 0.071, 0.7, 6.4], "900 K": [0.0055, 0.055, 0.54, 5.1]}, "conductivity_over_relaxation_time_by_axis_1e18_per_ohm_m_s": {"best conducting": {"300 K": [0.022, 0.22, 2.1, 20], "600 K": [0.017, 0.17, 1.6, 15], "900 K": [0.012, 0.12, 1.2, 11]}, "second": {"300 K": [0.0042, 0.042, 0.4, 3.0], "600 K": [0.0025, 0.025, 0.25, 2.1], "900 K": [0.0022, 0.022, 0.22, 2.2]}, "third": {"300 K": [0.003, 0.03, 0.29, 2.2], "600 K": [0.0022, 0.022, 0.22, 2.0], "900 K": [0.0019, 0.019, 0.18, 1.7]}}, "fermi_level_below_the_valence_band_top_eV": {"300 K": [-0.15, -0.09, -0.03, 0.05], "600 K": [-0.36, -0.24, -0.12, 0.01], "900 K": [-0.59, -0.41, -0.23, -0.04]}, "conductivity_mass_in_electron_masses": {"300 K": [2.9, 2.9, 3.0, 3.4], "600 K": [4.0, 4.0, 4.0, 4.4], "900 K": [5.1, 5.2, 5.2, 5.6]}, "seebeck_mass_in_electron_masses": {"300 K": [5.2, 5.2, 5.2, 5.1], "600 K": [4.5, 4.5, 4.5, 4.3], "900 K": [4.1, 4.1, 4.1, 3.9]}, "highest_power_factor_over_relaxation_time_1e10_W_per_m_K2_s": {"300 K": 15, "600 K": 23, "900 K": 25}, "doping_at_that_power_factor_per_cm3": {"300 K": 7e+20, "600 K": 1e+21, "900 K": 1e+21}, "seebeck_coefficient_at_that_power_factor_microvolt_per_K": {"300 K": 162, "600 K": 187, "900 K": 224}, "gap_of_these_bands_eV": 3.31}, "structure": {"cell": {"a": 14.357, "b": 3.804, "c": 8.775, "beta": 93.16}, "sites": [["K", "4i", 0.346, 0, 0.3263], ["Cd", "2a", 0, 0, 0], ["N", "4i", 0.0022, 0, 0.7345], ["N", "4i", 0.0676, 0, 0.3447], ["N", "4i", 0.1347, 0, 0.4255], ["N", "4i", 0.2541, 0, 0.851], ["N", "4i", 0.3256, 0, 0.9178], ["N", "4i", 0.3987, 0, 0.9894]], "relaxed_in": "r²SCAN", "starting_structure": "a calculated one from the Materials Project"}, "ground_state": {"method": "r²SCAN", "program": "dft", "energy_above_hull_meV_per_atom": 208, "magnetic_order": "none"}, "notes_on_the_results": {"notes": ["The bands have a gap of 3.31 eV, against a gap of 3.31 eV without spin–orbit coupling.", "Within 0.3 eV of their top, the valence bands have maxima at a point near k = (0.99, 0.32, 0) (2 valleys), at Γ (one valley, 0.18 eV lower), at Γ (one valley, 0.22 eV lower) and at Γ (one valley, 0.29 eV lower). Here k is in the reciprocal axes of the conventional cell. Valleys with a barrier of under 15 meV between them count as one. Where two bands cross, the interpolation can make the crossing look like a valley.", "The sums count the calculated bands' states within 1.2 eV of the band edges, with BoltzTraP2's limit on the Fermi function's argument (fd._FD_XMAX) set to 60. For the second set, our script finds the mean squared velocity at each energy in bins of 0.005 meV, on up to eight randomly shifted k-meshes.", "BoltzTraP2 interpolated the bands from 1,553 k-points that symmetry leaves distinct, and misses further points near the edges by about 1 meV. The crystal's lattice planes lie up to 8.8 Å apart, so each k-point near a band edge was put on a line of 16 across the zone, at right angles to those planes. As a check, the sums were repeated with lines of half as many, and with a Fourier series that is smoother from one line to the next, each time with other random shifts. That changes the given tables of Seebeck coefficients and conductivities by 1% or less, with a coefficient's size taken as at least 86 μV/K and at most 500.", "The highest power factor is sought among the dopings of 10¹⁷ to 10²¹ per cm³ that give the coefficient the carriers' own sign, and leave the Fermi level within 0.5 eV of the gap. At 600 and 900 K it is still rising at one of those limits."]}, "run_times": {"this_property": ["r²SCAN+SOC single point with band energies, 2 runs (15 atoms, 40 k-points): 17 s (bands at 58 k-points) and 19 s (bands at 98 k-points) on 16 vCPUs (AMD EPYC).", "r²SCAN+SOC single point with band energies, 6 runs (15 atoms, 40 k-points): from 32 s to 1.7 min (both of those: bands at 240 k-points) on 16 vCPUs (Intel Xeon), summing to 6.5 min.", "BoltzTraP2, band interpolation and Boltzmann transport, 3 runs (15 atoms, 8 bands): from 10 s (781 irreducible k-points) to 18 s (1,553 irreducible k-points) on 4 vCPUs (Intel Xeon), summing to 42 s.", "BoltzTraP2, band interpolation and search for valleys (15 atoms, 8 bands, 120 irreducible k-points): 2 s on 4 vCPUs (Intel Xeon).", "Together these used 1.9 vCPU-hours."]}}